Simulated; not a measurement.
{"formula": "Ba6SrCa8", "space_group": "R-3", "property": "orbital make-up of the electronic states", "method": {"name": "r²SCAN, with Löwdin's projections of the states", "program": "our DFT code", "known_error": "In our tests on 61 crystals, our DFT code and VASP agreed within 0.05 eV on a centre and 1 point on a share nine times in ten, but another choice of orbitals often changes a share by 10 to 60% of itself, and typically moves a centre by 0.1 eV, or by 0.3 for an early metal's d and 0.7 for a metal's p."}, "notes": ["Our DFT code projects the states on free atoms' orbitals, made orthogonal by Löwdin's method, and our own script averages over energy, so counts and shares are approximate.", "A shell's centre is the mean energy of the middle 80% of its filled states, over all its element's atoms, and its marks are the means around their 10% and 90% points. Its count includes its share of the bonds, so a formally empty shell has one too.", "Energies are from the Fermi level, and states are counted down to −17 eV. A shell may have gaps between its marks, so its centre is a mean and needn't be a level. Weight in a distant band can pull a mark far out, and the centre too.", "Densities of states are of both spins, and are converged to about 5%, except beside narrow peaks and in dips. Those at the Fermi level are averaged over about 0.1 eV, so beside a steep edge they take in its tail.", "The rest of the states lies in shells that aren't named, such as most elements' outer s, or in no orbital, as between the atoms. Most metals' empty p shells aren't projected on, so their neighbours' counts and shares take in part of that weight.", "The empty d shells of Ba, Sr and Ca are projected on for the shares, and not for the counts.", "The d shells of Ba, Sr and Ca are wide enough to take in part of the neighbours' states, so their weight at the Fermi level can be too high.", "These states are calculated without spin–orbit coupling, which would split Ba 5p."], "caution": "The crystal's structure or ground state is in some doubt; see the notes after the results.", "structure": {"cell": {"a": 10.33, "c": 25.669}, "sites": [["Ba", "18f", 0.0106, 0.2449, 0.713], ["Sr", "3a", 0, 0, 0], ["Ca", "6c", 0, 0, 0.4274], ["Ca", "18f", 0.0564, 0.7996, 0.1338]], "relaxed_in": "r²SCAN", "starting_structure": "a calculated one from the Alexandria database"}, "values": {"filled_shells": {"Ba 5p": {"electrons_per_atom": 6.0, "centre_eV": -14.63, "lower_mark_eV": -14.9, "upper_mark_eV": -14.5}}, "states_at_the_fermi_level_per_eV_per_atom": 0.68, "mean_states_per_eV_per_atom_in_ranges_from_the_fermi_level": {"−1.5 to 0 eV": 0.9, "−0.3 to 0 eV": 0.9, "0 to 0.3 eV": 1.05, "0 to 1.5 eV": 1.8}, "shares_at_the_fermi_level_percent": {"Ba 5d": 45, "Ca 3d": 28, "Sr 4d": 5, "the rest": 21}, "states_at_the_fermi_level_per_eV_per_atom_of_its_element": {"Ba 5d": 0.77, "Sr 4d": 0.49, "Ca 3d": 0.36}}, "ground_state": {"method": "r²SCAN", "program": "our DFT code", "energy_above_hull_meV_per_atom": 60, "magnetic_order": "antiferromagnetic"}, "notes_on_the_results": {"notes": ["Within 1.5 eV of the Fermi level the density of states, per eV and atom and averaged over about 0.1 eV, is highest (2.41) at +1.30 eV. Within 1.5 eV of the Fermi level it is lowest (0.55) at −1.45 eV.", "The remaining notes are on the crystal's structure and ground state.", "Only some starts reach its moments, and DFT often gives such a metal moments that the real one lacks, so this one's may not be real."]}, "run_times": {"this_property": ["Our DFT code, r²SCAN single point with density of states, 6 runs (30 atoms, 8×8×8 k-mesh for the density of states, spin-polarised): from 10 min (4×4×4 k-mesh) to 2.2 h (6×6×6 k-mesh) on 32 vCPUs, summing to 4.8 h.", "Our DFT code, r²SCAN single point with density of states, 2 runs (30 atoms, 6×6×6 k-mesh, 8×8×8 k-mesh for the density of states, spin-polarised): 66 to 79 min each on 16 vCPUs.", "Our DFT code, r²SCAN single point with density of states, with its SCF unconverged, 2 runs (30 atoms, 6×6×6 k-mesh, 8×8×8 k-mesh for the density of states, spin-polarised): 40 to 54 min each on 16 vCPUs (AMD EPYC).", "Together these used 217 vCPU-hours.", "Of these, the runs added for the analysis of the shells (methods run: r²SCAN) used 121 vCPU-hours.", "Of these, the runs added for the analysis of the Fermi level (methods run: r²SCAN) used 97 vCPU-hours.", "A calculation may also rest on runs that weren't added for it."]}}